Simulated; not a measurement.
{"series": "Binding of C₃H₂O₄²⁻, to give In(III) with n × malonate, at a net charge of +3 − 2n", "what_changes": "the number of ligands, n", "about": "These values are gathered from the members' own records, and the series may have further members that aren't given here. A pair of members is compared in the methods that have both. The methods disagree on it if two put it in opposite orders, each by more than any stated margin, and it's otherwise too close to tell if one is within that margin. Signs are counted likewise. A percentage is null where the mean size is within the margin. Agreement between methods doesn't show that they're right.", "quantities": [{"quantity": "log₁₀ K of binding, with 12 outer waters", "methods_and_checks": ["Single points in def2-TZVPD and SMD water, with any CCSD(T) in a local approximation (DLPNO) and near its basis limit, on B3LYP-D4's structures and vibrations of the lowest forms that a learned potential proposed, at 25 °C. Any CCSD(T) has ωB97M-V's outer waters. All methods share their arrangements, which scatter by about 6 kJ/mol a solute, so small differences between members may be chance. Against 553 binding constants that were measured, or follow from measured constants, ωB97M-V's values with 12 outer waters were 2.5 powers of ten off on average (50% of their mean size), with a mean error of +1.8. The other methods' average misses were: PBE0-D3(BJ) 3.3, r²SCAN-D4 2.9, CCSD(T) 2.5 (on 131). Between like-charged cases that differ only in the ion or the ligand, the 2741 changes were off by 67% of their measured mean size, and 92% of the 1754 of a power of ten or more had the right sign. Within one oxidation state, the 2708 changes were off by 67% of their measured mean size, and 92% of the 1736 of a power of ten or more had the right sign. The check of ωB97M-V, whose marks were 2 powers of ten, 50% and 85%, was missed."], "members": [{"member": "n = 1", "note": "[In(H₂O)₆]³⁺ + C₃H₂O₄²⁻ ⇌ [In(C₃H₂O₄)(H₂O)₄]⁺ + 2 H₂O.", "ωB97M-V": 8.6, "PBE0-D3(BJ)": 9.9, "r²SCAN-D4": 9.2, "CCSD(T)": 11.3}, {"member": "n = 2", "note": "[In(C₃H₂O₄)(H₂O)₄]⁺ + C₃H₂O₄²⁻ ⇌ [In(C₃H₂O₄)₂(H₂O)₂]⁻ + 2 H₂O. Its record lists a doubt.", "ωB97M-V": 7.1, "PBE0-D3(BJ)": 6.9, "r²SCAN-D4": 5.7}, {"member": "n = 3", "note": "[In(C₃H₂O₄)₂(H₂O)₂]⁻ + C₃H₂O₄²⁻ ⇌ [In(C₃H₂O₄)₃]³⁻ + 2 H₂O. Its record lists a doubt.", "ωB97M-V": -1.9, "PBE0-D3(BJ)": -1.4, "r²SCAN-D4": -3.1}], "agreement": {"margin": 0.5, "all methods": {"on_each_member's_sign": {"agree": 3, "disagree": 0}, "on_each_pair's_order": {"agree": 3, "disagree": 0}}, "PBE0-D3(BJ) against ωB97M-V": {"on_each_member's_sign": {"agree": 3, "disagree": 0}, "on_each_pair's_order": {"agree": 3, "disagree": 0}, "mean_difference": 0.533, "mean_absolute_difference_as_percent_of_the_mean_size": 11.4, "mean_absolute_difference_in_changes_between_members_as_percent_of_their_mean_size": 14.3}, "r²SCAN-D4 against ωB97M-V": {"on_each_member's_sign": {"agree": 3, "disagree": 0}, "on_each_pair's_order": {"agree": 3, "disagree": 0}, "mean_difference": -0.667, "mean_absolute_difference_as_percent_of_the_mean_size": 18.2, "mean_absolute_difference_in_changes_between_members_as_percent_of_their_mean_size": 19.0}}}, {"quantity": "log₁₀ K of binding, with no outer waters", "methods_and_checks": ["Single points in def2-TZVPD and SMD water, with any CCSD(T) in a local approximation (DLPNO) and near its basis limit, on B3LYP-D4's structures and vibrations of the lowest forms that a learned potential proposed, at 25 °C. Each species' form was chosen by ωB97M-V, allowing for outer waters, and so needn't be its lowest without them, or in another method. Against 553 binding constants that were measured, or follow from measured constants, ωB97M-V's values with no outer waters were 9.3 powers of ten off on average (185% of their mean size), with a mean error of +9.3. The other methods' average misses were: PBE0-D3(BJ) 10.0, r²SCAN-D4 10.1, LC-ωPBE-D3(BJ) 10.4, CCSD(T) 9.1 (on 188). Between like-charged cases that differ only in the ion or the ligand, the 2741 changes were off by 121% of their measured mean size, and 93% of the 1754 of a power of ten or more had the right sign. Within one oxidation state, the 2708 changes were off by 120% of their measured mean size, and 93% of the 1736 of a power of ten or more had the right sign. The check of ωB97M-V, whose marks were 2 powers of ten, 50% and 85%, was missed."], "members": [{"member": "n = 1", "note": "[In(H₂O)₆]³⁺ + C₃H₂O₄²⁻ ⇌ [In(C₃H₂O₄)(H₂O)₄]⁺ + 2 H₂O.", "ωB97M-V": 20.6, "PBE0-D3(BJ)": 21.0, "r²SCAN-D4": 21.1, "LC-ωPBE-D3(BJ)": 21.0, "CCSD(T)": 23.4}, {"member": "n = 2", "note": "[In(C₃H₂O₄)(H₂O)₄]⁺ + C₃H₂O₄²⁻ ⇌ [In(C₃H₂O₄)₂(H₂O)₂]⁻ + 2 H₂O. Its record lists a doubt.", "ωB97M-V": 17.9, "PBE0-D3(BJ)": 17.9, "r²SCAN-D4": 18.1, "LC-ωPBE-D3(BJ)": 18.2}, {"member": "n = 3", "note": "[In(C₃H₂O₄)₂(H₂O)₂]⁻ + C₃H₂O₄²⁻ ⇌ [In(C₃H₂O₄)₃]³⁻ + 2 H₂O. Its record lists a doubt.", "ωB97M-V": 11.9, "PBE0-D3(BJ)": 11.5, "r²SCAN-D4": 11.8, "LC-ωPBE-D3(BJ)": 12.0}], "agreement": {"margin": 0.5, "all methods": {"on_each_member's_sign": {"agree": 3, "disagree": 0}, "on_each_pair's_order": {"agree": 3, "disagree": 0}}, "PBE0-D3(BJ) against ωB97M-V": {"on_each_member's_sign": {"agree": 3, "disagree": 0}, "on_each_pair's_order": {"agree": 3, "disagree": 0}, "mean_difference": 0.0, "mean_absolute_difference_as_percent_of_the_mean_size": 1.6, "mean_absolute_difference_in_changes_between_members_as_percent_of_their_mean_size": 9.2}, "r²SCAN-D4 against ωB97M-V": {"on_each_member's_sign": {"agree": 3, "disagree": 0}, "on_each_pair's_order": {"agree": 3, "disagree": 0}, "mean_difference": 0.2, "mean_absolute_difference_as_percent_of_the_mean_size": 1.6, "mean_absolute_difference_in_changes_between_members_as_percent_of_their_mean_size": 6.9}, "LC-ωPBE-D3(BJ) against ωB97M-V": {"on_each_member's_sign": {"agree": 3, "disagree": 0}, "on_each_pair's_order": {"agree": 3, "disagree": 0}, "mean_difference": 0.267, "mean_absolute_difference_as_percent_of_the_mean_size": 1.6, "mean_absolute_difference_in_changes_between_members_as_percent_of_their_mean_size": 3.4}}}, {"quantity": "the product's shortest bond from the centre to that ligand, in Å", "methods_and_checks": ["B3LYP-D4 in C-PCM water, with no outer waters. Each species' form was chosen by ωB97M-V, allowing for outer waters, and so needn't be its lowest without them, or in another method."], "members": [{"member": "n = 1", "note": "In [In(C₃H₂O₄)(H₂O)₄]⁺.", "B3LYP-D4": 2.12}, {"member": "n = 2", "note": "In [In(C₃H₂O₄)₂(H₂O)₂]⁻.", "B3LYP-D4": 2.139}, {"member": "n = 3", "note": "In [In(C₃H₂O₄)₃]³⁻.", "B3LYP-D4": 2.171}]}]}